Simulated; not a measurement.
{"formula": "Rb2K4Co2O5", "space_group": "P4_2/mnm", "property": "a calculation that gave no result", "of": {"calculation": "magnetocrystalline anisotropy", "settings": {"functional": "r2SCAN", "self-consistent": false}}, "method": {"name": "magnetocrystalline anisotropy, for the crystal as relaxed in r²SCAN+U (U = 2.3 eV on Co)", "program": "dft"}, "notes": ["The remaining notes are on the crystal's structure and ground state.", "In our tests on oxides, the gap in r²SCAN with a U missed measured ones by 0.5 eV on average, and was about as often too wide as too narrow.", "r²SCAN+U can choose the wrong magnetic order, or give one to a crystal that really has none."], "structure": {"cell": {"a": 6.684, "c": 11.768}, "sites": [["Rb", "4f", 0.3147, 0.3147, 0], ["K", "4d", 0, 0.5, 0.25], ["K", "4e", 0, 0, 0.221], ["Co", "4g", 0.2043, 0.7957, 0], ["O", "2a", 0, 0, 0], ["O", "8j", 0.2167, 0.2167, 0.3589]], "relaxed_in": "r²SCAN+U (U = 2.3 eV on Co)", "starting_structure": "a calculated one from the Materials Project"}, "ground_state": {"method": "r²SCAN+U", "program": "dft", "energy_above_hull_meV_per_atom": 0, "magnetic_order": "antiferromagnetic"}, "notes_on_the_results": {"notes": ["The anisotropy is not settled, since the spins' response to spin–orbit coupling comes out unstable. An unstable response may be the method's fault, or the calculated collinear order may be no minimum."]}, "run_times": {"this_calculation": ["r²SCAN single point with force-theorem magnetic anisotropy, stopped by an error, 3 runs (26 atoms, 18 k-points, spin-polarised): 89 s to 2.9 min each on 16 vCPUs (AMD EPYC), summing to 6.2 min."]}}